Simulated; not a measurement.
{"property": "capture of carriers at a defect's level", "host": "wurtzite ZnO", "formula": "ZnO", "space_group": "P6_3mc", "defect": "N on a site of O next to Na on a site of Zn", "symbol": "N_O–Na_Zn", "level": "(0/-1)", "series": ["Capture at the levels of N_O–Na_Zn in wurtzite ZnO", "Capture at the (0/-1) level of N_O in wurtzite ZnO, alone and with a neighbouring defect", "Capture at the (0/-1) level of Na_Zn in wurtzite ZnO, alone and with a neighbouring defect"], "method": "Every value is calculated by DFT, and not measured, in our plane-wave PAW DFT code. Each is under its method's name: the screened hybrid HSE06; DD-r²SCAN, which is r²SCAN with a share of 1/ε∞ = 0.229 of unscreened exact exchange; the middle-range hybrid HISS; or plain r²SCAN, whose gap is too narrow. The cell has 140 sites, on r²SCAN's lattice, with one mean-value k-point and smooth cutoffs centred on 510 eV (HSE06 and HISS) and 540 eV (DD-r²SCAN and r²SCAN). Each charge's start came from a search of many sites, shapes and spins in r²SCAN and HSE06, on an earlier build. HSE06 relaxed those starts. To find two states that a downhill path joins, one charge's structure is then given the other charge and relaxed. Each method relaxed both states at those spins, and followed each along the line through the minima, with closed shells kept unpolarised. Lower electronic states were searched for at both minima's structures, and not at the other points. The points take a looser SCF tolerance than the default, which moved a test's energy by under 0.2 meV. Where the carrier leaves its orbital on the defect, the difference of the two curves is extended as a straight line. Levels have Kumagai and Oba's correction (Phys. Rev. B 89, 195205), and count from that method's own band edges. The ions beyond the cell are added, as a second vibration that a point charge displaces, to the relaxation energies, Huang–Rhys factors, light, barriers and cross-sections. Cross-sections follow Alkauskas, Yan and Van de Walle (Phys. Rev. B 90, 075202), on each method's anharmonic curves. All take HSE06's electron–phonon coupling with the bands within 26 meV of the edge, uncorrected for the cell's charge, and a point charge's Sommerfeld factor at HSE06's harmonic mean mass. That analysis is by our own code. There is no spin–orbit coupling, dispersion term, vibrational entropy or narrowing of the gap by vibrations.", "lab_check": {"result": "This kind missed most of the marks that were set before it was compared with measurements. Only its levels passed. The figures are HSE06's, mostly for Si, Ge and GaN, and no gate oxide or silicon nitride was checked.", "levels": "Passed in HSE06 and DD-r²SCAN, and missed in the other two. 55 of 57 were found, and missed by 0.13 eV on average (10% of the gap), and by up to 0.67. DD-r²SCAN's missed by 0.13, HISS's by 0.18 and r²SCAN's by 0.28. Differences within a host missed by 0.14 eV, which is 90% of their mean size, though those over 0.2 eV had the right sign in 93% of pairs. The only three in oxides (Ga₂O₃ and ZnO) were all about 0.4 eV too shallow (34 to 71% of their depth). HSE06's gaps of GaN and AlN are 8% too narrow, and the other hybrids' 5 to 16% too wide. Oxides' gaps may be further off.", "relaxation_energies": "Missed. 20 were too large by 0.17 eV on average (53% of the measured mean), as an offset and not a factor, and the other hybrids' were larger still. In GaN about 0.07 eV of that comes from how the measured ones are defined. Changes within a host were good to 28%, and those over 0.1 eV had the right sign in 96% of pairs. Ten phonon energies were 37% too low, largely as they leave out the ions beyond the cell.", "light": "Missed. All 16 energies were too low, by 0.45 eV on average (17%; DD-r²SCAN's missed by 12% and HISS's by 11%) and by up to 1.3 in ZnO, though changes over 0.2 eV within a host all had the right sign. Ten widths in GaN were within 11% on average, but their order was unreliable.", "cross_sections": "Missed badly. 30 of 44 got a value. The 16 that release under three times their relaxation energy were off by a median factor of 10, and by up to 10⁵. The other 14 were off by a median factor of about 6,000, and by up to 10¹⁰ or more, nearly all too low, as were all 7 at attractive centres.", "barriers": "Missed. The cross-sections' own had a value for only 11, which missed by 0.02 eV on average, or as much as their size. Of the 16 classical barriers on the curves, 8 were under 0.1 eV, and the rest were 0.12 to 2.3 eV. So a high barrier or a small cross-section here doesn't show that the real capture is slow."}, "known_error": "A random sample, of 69 levels of 25 defects, was repeated in HSE06 in a cell about twice as large, at one k-point. In gaps over 2 eV the levels moved by 0.3% of the gap on average, the relaxation energies by 1.5% of their mean and the barriers by 5% of theirs. In narrower gaps those were 1.3%, 7% and 27%, the last mostly in a few cases. Cross-sections typically moved under twofold, but at worst by over 10⁵ (in Ge). By the later, fuller set of those repeats, about one in nine distances between the minima, and one in seven Huang–Rhys factors, moved by 10% or more. Searching 26 crossings in all coordinates changed their barriers by about 20% of their mean, and lowered 5 by over 0.1 eV. In a small cell, VASP's HSE06 repeated 172 sums of the two relaxation energies to 0.3% of their mean in the wider gaps, and to 0.5% in the narrower. In one more it ended in another electronic state, and was 55% higher. A barrier that rests on an extended curve is rough. Searching 61 defects again, with three times the random moves, found a lower state at 7 of their 183 stable charges (4%).", "definitions": "Q is the mass-weighted distance along the straight line from the higher charge's minimum (x = 0) to the lower's (x = 1). A charge's relaxation energy is its energy at the other's structure above its own minimum. Its phonon energy is from the cell's curvature along Q about that minimum, and its Huang–Rhys factor counts the phonons in its relaxation. A barrier on the curves is the least classical energy at which the two states meet, with the carrier at its band's edge. Tunnelling or a crossing off the line can make a real activation energy far lower, and a repulsive centre's field adds to it. Marcus's is (released − λ)²/4λ, for the mean relaxation energy λ, where the two are within twofold. A capture is inverted if it releases more than the final charge's relaxation energy. Light's energies are vertical ones, between the level and that band's edge. They're given where they lie in the gap and both charges keep the carrier on the defect, and don't show that it glows. A width is at half height, for a Gaussian. It takes one vibration along the line for all those in the cell, and so is narrower than they would give wherever soft and stiff ones both take part. A cross-section is for direct capture by many phonons alone, into one final structure, and is the coefficient over √(3kT/m), with the density-of-states mass. It leaves out capture through excited or hydrogen-like states, other vibrations, Auger capture and light, so a real one can be far larger. The carrier is taken to be in its band, though many oxides trap holes by themselves. A host's atom between the sites, with an empty site beside it, has sometimes just swung aside by about 1 Å, with its bonds whole. A small v is a vacancy.", "notes_with_values_in_HSE06_unless_they_name_another_method": ["Some of these results are doubtful; see the notes after them."], "band_gap_eV": {"HSE06": 2.54, "DD-r²SCAN": 3.35, "HISS": 3.46, "r²SCAN": 1.26}, "level_above_valence_band_eV": {"HSE06": 0.84, "DD-r²SCAN": 1.29, "HISS": 1.32, "r²SCAN": 0.25}, "distance_between_the_minima_u½Å": {"HSE06": 2.44, "DD-r²SCAN": 2.66, "HISS": 2.9, "r²SCAN": 0.96}, "longest_move_of_an_atom_Å": {"HSE06": 0.15, "DD-r²SCAN": 0.18, "HISS": 0.22, "r²SCAN": 0.05}, "part_of_each_relaxation_energy_from_ions_beyond_the_cell_eV": 0.21, "states": [{"charge": 0, "net_spin_μB": 2, "structure_in_HSE06": "One N lies 0.36 Å from a 4-fold site of O, with 3 Zn at 1.97 to 2.11 Å and 1 Na at 2.37 Å. One Na lies on a 4-fold site of Zn, with 3 O at 2.15 to 2.17 Å and 1 N at 2.37 Å. Those two atoms are 2.37 Å apart.", "relaxation_is_a_rough_one_from_an_extended_curve_in": "r²SCAN", "relaxation_energy_eV": {"HSE06": 0.6, "DD-r²SCAN": 0.71, "HISS": 0.87, "r²SCAN": 0.26}, "phonon_energy_meV": {"HSE06": 24, "DD-r²SCAN": 24, "HISS": 25, "r²SCAN": 21}, "Huang_Rhys_factor": {"HSE06": 19.0, "DD-r²SCAN": 24.0, "HISS": 30.0, "r²SCAN": 5.4}}, {"charge": -1, "net_spin_μB": 1, "structure_in_HSE06": "One N lies 0.30 Å from a 4-fold site of O, with 3 Zn at 1.93 Å and 1 Na at 2.28 Å. One Na lies on a 4-fold site of Zn, with 3 O at 2.17 to 2.19 Å and 1 N at 2.28 Å. Those two atoms are 2.28 Å apart.", "relaxation_energy_eV": {"HSE06": 0.83, "DD-r²SCAN": 0.98, "HISS": 1.19, "r²SCAN": 0.3}, "phonon_energy_meV": {"HSE06": 31, "DD-r²SCAN": 33, "HISS": 35, "r²SCAN": 28}, "Huang_Rhys_factor": {"HSE06": 23.0, "DD-r²SCAN": 27.0, "HISS": 31.0, "r²SCAN": 6.1}}], "electron_capture": {"reaction": "N_O–Na_Zn(0) + e⁻ → N_O–Na_Zn(-1)", "centre": "neutral", "energy_released_eV": {"HSE06": 1.71, "DD-r²SCAN": 2.06, "HISS": 2.14, "r²SCAN": 1.01}, "barrier_rests_on_an_extended_curve_in": "r²SCAN", "Marcus's_barrier_eV": {"HSE06": 0.35, "DD-r²SCAN": 0.43, "HISS": 0.3, "r²SCAN": 0.48}, "emitted_light_eV": {"HSE06": 0.88, "DD-r²SCAN": 1.08, "HISS": 0.95, "r²SCAN": 0.71}, "its_width_at_0_K_eV": {"HSE06": 0.44, "DD-r²SCAN": 0.47, "HISS": 0.5, "r²SCAN": 0.32}, "absorbed_light_that_frees_the_carrier_eV": {"HSE06": 2.31, "DD-r²SCAN": 2.77, "HISS": 3.01}, "doubts_on_the_cross_section": "The coupling along the line is very weak, as it is where symmetry forbids it, so other vibrations, or a band just past the edge, may carry the capture. The coupling is that of one of several orbitals of nearly the same energy, so the carrier's own may differ. With the coupling at N_O–Na_Zn(0) instead, HSE06 gives 2e-21 cm².", "direct_multiphonon_cross_section_at_300_K_cm²": {"HSE06": 4.1e-20, "DD-r²SCAN": 1.1e-20, "HISS": 8.2e-20, "r²SCAN": 5.1e-21}, "its_range_among_the_hybrids_in_decades": 0.9, "in_HSE06": {"coupling_eV_per_u½Å": 0.0008, "coupling_taken_at": "N_O–Na_Zn(-1)", "Sommerfeld_factor_at_300_K": 1.0, "coefficient_at_300_K_cm³_per_s": 9.6e-13, "cross_section_cm²": {"150 K": 8e-21, "450 K": 1.2e-19}, "its_activation_energy_near_300_K_eV": 0.07}}, "hole_capture": {"reaction": "N_O–Na_Zn(-1) + h⁺ → N_O–Na_Zn(0)", "centre": "attractive", "energy_released_eV": {"HSE06": 0.84, "DD-r²SCAN": 1.29, "HISS": 1.32, "r²SCAN": 0.25}, "barrier_rests_on_an_extended_curve_in": "HSE06, DD-r²SCAN, HISS and r²SCAN", "barrier_on_the_curves_eV": {"HSE06": 0.04, "HISS": 0.09, "r²SCAN": 0.0}, "Marcus's_barrier_eV": {"HSE06": 0.01, "DD-r²SCAN": 0.06, "HISS": 0.02, "r²SCAN": 0.0}, "emitted_light_eV": {"HSE06": 0.23, "DD-r²SCAN": 0.57, "HISS": 0.45}, "its_width_at_0_K_eV": {"DD-r²SCAN": 0.36}, "absorbed_light_that_frees_the_carrier_eV": {"HSE06": 1.66, "DD-r²SCAN": 2.27, "HISS": 2.51, "r²SCAN": 0.55}, "doubts_on_the_cross_section": "With the coupling at N_O–Na_Zn(-1) instead, HSE06 gives 5.6e-15 cm². A value over 2.5e-14 cm² passes what s-wave scattering allows at 300 K, so it only shows that the capture is very fast.", "direct_multiphonon_cross_section_at_300_K_cm²": {"HSE06": 1.2e-13, "DD-r²SCAN": 4.8e-15, "HISS": 3.6e-14, "r²SCAN": 5.9e-14}, "its_range_among_the_hybrids_in_decades": 1.4, "in_HSE06": {"coupling_eV_per_u½Å": 0.026, "coupling_taken_at": "N_O–Na_Zn(0)", "Sommerfeld_factor_at_300_K": 15.0, "coefficient_at_300_K_cm³_per_s": 1e-06, "cross_section_cm²": {"150 K": 1.9e-13, "450 K": 8.7e-14}, "its_activation_energy_near_300_K_eV": -0.02}}, "agreement_between_methods": {"the_level_lies": {"in the gap's lower half": "HSE06, DD-r²SCAN, HISS and r²SCAN"}, "the_lower_barrier_on_the_curves_is": {"the hole's": "HSE06, HISS and r²SCAN", "neither, within 0.05 eV or both too high": "DD-r²SCAN"}, "the_electron's_capture_is": {"inverted": "HSE06, DD-r²SCAN, HISS and r²SCAN"}, "the_hole's_capture_is": {"inverted": "HSE06, DD-r²SCAN and HISS", "not inverted": "r²SCAN"}, "range_of_λ_among_the_hybrids_as_percent_of_its_mean": 36}, "atoms_in_HSE06": {"orbital_that_takes_the_carrier": "By Löwdin's projections at x = 0.5 and one k-point, which can make like atoms differ, it has 56% on N1 (mostly p), 6% on Zn3 (mostly d) and 6% on O4 (mostly p), and 4% on the half of the atoms that is furthest from the defect.", "bonds_and_near_distances_that_change_most_Å_from_0_to_-1": ["Zn3–N1 2.108 → 1.926", "Zn2–N1 2.036 → 1.933", "N1–Na1 2.371 → 2.275", "Zn3–O5 1.924 → 1.998", "O6–Zn2 1.937 → 2.002", "Zn3–O8 1.917 → 1.981"], "columns": "atom | place at x = 0, in Å from the defect's middle | move to x = 1, in Å | moments at x = 0 and 1, in μB | Bader charges likewise", "nearest_atoms": ["N1 | 0.98 -0.54 -0.38 | -0.07 -0.03 0.04 | 1.40 0.77 | -0.80 -1.18", "Na1 | -0.98 0.54 0.38 | 0.04 -0.02 -0.01 | 0.04 0.04 | 0.85 0.85", "Zn1 | 2.39 0.58 0.45 | -0.08 -0.03 -0.05 | 0.06 0.04 | 1.28 1.25", "Zn2 | 0.63 -0.48 -2.39 | 0.02 0.07 0.13 | 0.08 0.04 | 1.29 1.25", "Zn3 | 0.66 -2.47 0.39 | -0.01 0.15 0.01 | 0.10 0.04 | 1.29 1.25", "O1 | -2.71 -0.52 -0.32 | 0.00 0.00 0.00 | 0.00 0.00 | -1.33 -1.33", "O2 | -0.93 2.57 -0.31 | -0.01 0.00 0.00 | 0.01 0.00 | -1.33 -1.33", "O3 | -0.93 0.51 2.55 | 0.00 0.00 0.01 | 0.01 0.00 | -1.33 -1.33", "O4 | 2.26 0.50 -2.84 | 0.03 0.03 -0.06 | 0.07 0.01 | -1.28 -1.31", "O5 | 2.30 -3.23 -0.27 | -0.01 -0.04 0.03 | 0.06 0.02 | -1.28 -1.30", "O6 | 0.66 -2.34 -2.91 | 0.01 0.04 0.01 | 0.01 0.01 | -1.30 -1.31", "O7 | 0.67 -2.27 2.32 | 0.00 -0.05 0.07 | 0.04 0.00 | -1.29 -1.31", "O8 | -0.97 -3.23 -0.27 | 0.01 -0.03 0.03 | 0.02 0.00 | -1.30 -1.31"]}, "curves_in_HSE06": {"columns": "x | Q in u½Å | the cell's energy in eV above its own minimum, of N_O–Na_Zn(0) | of N_O–Na_Zn(-1). Brackets mark a point that the curve leaves out, as one charge's electrons are changing their state there or before it, and a dash one that wasn't obtained.", "points": ["-2.60 | -6.34 | 2.589 | –", "-1.88 | -4.59 | 1.390 | (3.864)", "-1.21 | -2.96 | 0.592 | 2.694", "-0.58 | -1.41 | 0.138 | 1.458", "0.00 | 0.00 | 0.000 | 0.618", "0.25 | 0.61 | 0.026 | 0.356", "0.50 | 1.22 | 0.104 | 0.162", "0.75 | 1.83 | 0.232 | 0.041", "1.00 | 2.44 | 0.395 | 0.000", "1.46 | 3.57 | (0.736) | 0.152", "1.91 | 4.67 | – | 0.619", "2.34 | 5.73 | – | 1.422", "2.78 | 6.79 | – | 2.628"]}, "host_crystal": {"primitive_cell_Å": ["3.2354 0.0000 0.0000", "-1.6177 2.8020 0.0000", "0.0000 0.0000 5.2115"], "supercell_matrix": [[2, 4, -1], [1, -3, -1], [-4, -3, -1]], "nearest_image_Å": 12.4, "means_over_directions_in_r²SCAN": {"optical_permittivity": 4.36, "static_permittivity": 9.08, "mean_longitudinal_optical_phonon_meV": 70}, "masses_of_one_band_and_valley_in_HSE06": {"electron": {"density_of_states": 0.25, "harmonic_mean": 0.25}, "hole": {"density_of_states": 1.7, "harmonic_mean": 0.7}}}, "notes_on_the_results": {"notes_with_values_in_HSE06_unless_they_name_another_method": ["N_O–Na_Zn(0) is never the lowest charge (a negative U), by at least 0.20 eV: +2 and -1 are equal at 1.02 eV from the valence band's edge."]}, "run_times": ["HSE06 relaxation and search for lower electronic states in our DFT code, 3 runs (140 atoms): 23 to 42 s each on one H100.", "HSE06 in our DFT code: both charges' relaxations, the points of both curves, and the searches for lower electronic states (140 atoms): 222 s on one H100.", "HSE06 relaxation of the perfect supercell, and band edges in the primitive cell, in our DFT code (140 atoms): 13 s on one H200.", "HSE06 electron–phonon couplings with the band edges in our DFT code (140 atoms): 137 s on one H100.", "DD-r²SCAN in our DFT code: both charges' relaxations, the points of both curves, and the searches for lower electronic states (140 atoms): 294 s on one H100.", "DD-r²SCAN relaxation of the perfect supercell, and band edges in the primitive cell, in our DFT code (140 atoms): 17 s on one H200.", "HISS in our DFT code: both charges' relaxations, the points of both curves, and the searches for lower electronic states (140 atoms): 313 s on one H100.", "HISS relaxation of the perfect supercell, and band edges in the primitive cell, in our DFT code (140 atoms): 26 s on one H200.", "r²SCAN in our DFT code: both charges' relaxations, the points of both curves, and the searches for lower electronic states (140 atoms): 956 s on 32 vCPUs (AMD EPYC 9755).", "r²SCAN relaxation of the perfect supercell, and band edges in the primitive cell, in our DFT code (140 atoms): 12 s on 32 vCPUs (AMD EPYC)."]}